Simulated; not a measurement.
{"material": "P-42₁c Pd₄S(100) on Pm-3m PrB₆(111)", "family": "joints between two conductors", "design": {"substrate": "PrB6", "film": "Pd4S", "fit": 1}, "method": "One abrupt interface between two stoichiometric slabs in vacuum, at 0 K, with the film strained to the substrate. Indices are on the axes of each space group's standard setting. Each crystal was relaxed beforehand in r²SCAN+rVV10 in VASP. The learned potential PET-MAD ranked its faces and endings, and with D3 chose the arrangement, and but for magnetic metals and some other magnets set the film's thinning and inner displacements and each slab's far face, which DFT holds as they are. r²SCAN+rVV10 in our DFT code (PAW, 480 eV, dipole correction) relaxed up to 6 Å on each side of the interface, and the same atoms of each slab alone, for up to three pairs of endings. The values are those of the pair with the highest work of separation less the cost of its two cuts, which is the potential's less what the bare slabs gain in DFT.", "check_against_measurements": {"summary": "The works were compared with published values for 30 pairs. The 6 pairs of solid elements, whose values rest on estimated surface energies, were 0.27 J/m² off (root mean square), but the 24 of a metal on a carbide, nitride or boride, mostly measured as liquid drops and then raised by 28% (the median by which the solid metals' calculated surface energies exceed their liquids' measured surface tensions), were 1.3 J/m² too high on average, and their differences hardly beat predicting none (1.15 against 1.26 J/m²). The work functions of 41 faces, nearly all of elements, were 0.31 eV off, and 0.11 eV too low on average. Works between other compounds, and the distance, are unchecked. About a fifth of the library was added after this comparison: most of its magnets, ordered alloys and semimetals, every crystal of over 24 atoms, and those with Pr, Nd or a noble gas.", "properties": {"work of separation": {"bar": "missed, with an error in a change of 1.18 J/m², against a bar of 0.45 and 1.44 for predicting no change", "least_change_taken_as_resolved": "1.45 J/m²"}, "contact potential": {"bar": "missed, with an error in a change of 0.41 eV, against a bar of 0.30 and 0.82 for predicting no change", "least_change_taken_as_resolved": "0.45 eV"}}}, "warnings": ["The 4f electrons of Pr are held in the core, as for a trivalent atom, by pslibrary's PAW files with an added f projector that was set by agreement with VASP.", "Nothing tests how far the two crystals would react in time, or whether this interface could be grown. Other faces, endings or oxygen contents can give very different values."], "substrate": {"formula": "PrB6", "space_group": "Pm-3m", "lattice_lengths_A": [4.135, 4.135, 4.135], "face": "(111)", "cells_in_the_ending": 1, "outer_planes_before_relaxing": "B₃, Pr at 0.5 Å, B₃ at 1.0 Å, B₃ at 2.4 Å", "on_the_relaxed_bare_face": "each element's outermost atom lies at a depth of 0.0 Å for B and 0.5 Å for Pr", "bare_work_function_eV": 4.01}, "film": {"formula": "Pd4S", "space_group": "P-42_1c", "lattice_lengths_A": [5.136, 5.136, 5.599], "face": "(100)", "cells_in_the_ending": 1, "outer_planes_before_relaxing": "Pd, Pd₂ at 0.5 Å, Pd at 1.1 Å, S at 1.8 Å", "on_the_relaxed_bare_face": "each element's outermost atom lies at a depth of 0.0 Å for Pd and 1.2 Å for S", "note": "The lattice lengths are the unstrained crystal's, and the bare levels the strained film's.", "bare_work_function_eV": 4.94}, "fit": "2 cells of Pd₄S(100) on 2 of PrB₆(111), with [001] along [10-1], in 59.2 Å² and 120 atoms; the film is strained by +4.4% and −1.4% in the plane and −1.5% along its normal", "values": {"work_of_separation_J_per_m2": 3.26, "shortest_distance_across_A": 2.15, "contact_potential_eV": 0.93}, "standard_errors": {}, "definitions": {"work_of_separation_J_per_m2": "The energy to part the interface into two relaxed slabs, with the film still strained.", "shortest_distance_across_A": "The shortest distance between an atom of the substrate and one of the film.", "contact_potential_eV": "The film's work function less the substrate's, on the bare faces that join."}, "search": ["the learned potential PET-MAD, with D3's dispersion, relaxed 32 placings of 2 pairs of endings, and has a work of separation of 2.87 J/m² for this one", "PrB₆ ends, before relaxing and in one cell of its face, in B₃, Pr at 0.5 Å, B₃ at 1.0 Å, B₃ at 2.4 Å", "Pd₄S ends, before relaxing and in one cell of its face, in Pd, Pd₂ at 0.5 Å, Pd at 1.1 Å, S at 1.8 Å", "the potential has no spin, and was given La in place of Pr"], "other_endings": ["in the same DFT with Pd₄S ending in S, Pd at 0.8 Å, Pd₂ at 1.3 Å, Pd at 1.8 Å, which ranks 1.57 J/m² behind: contact potential +1.37 eV and work of separation 1.67 J/m², with a bare work function of 5.38 eV for Pd₄S and S–B nearest across (its joined cell's furthest atom, of S, moved 0.74 Å; less sure, for the start of a reaction or of mixing and a slab that may have changed form)"], "bonding": "shortest distance across 2.15 Å (Pd–B, the film's atom first); contacts within 1.17 times their covalent radii and 0.7 Å of both atoms' shortest: Pd–B 37.1 per nm² at 2.15–2.58 Å, Pd–Pr 3.4 per nm² at 2.83–2.92 Å", "structure": {"cell_A": [[5.848, 0.0, 0.0], [0.0, 10.129, 0.0], [0.0, 0.0, 38.4]], "symbols": "B B B Pr B B B B B B Pr B B B B B B Pr B B B B B B Pr B B B B B B Pr B B B B B B Pr B B B B B B Pr B B B B B B Pr B B B B B B Pr B B B B B B Pr B B B S Pd Pd Pd Pd S Pd Pd Pd Pd S Pd Pd Pd Pd S Pd Pd Pd Pd S Pd Pd Pd Pd S Pd Pd Pd Pd S Pd Pd Pd Pd S Pd Pd Pd Pd S Pd Pd Pd Pd S Pd Pd Pd Pd", "substrate_atoms": 70, "positions_from_the_learned_potential_A": [[5.04, 0.46, 7.48], [2.93, 4.14, 7.48], [0.81, 0.46, 7.48], [5.84, 3.38, 7.89], [3.78, 1.19, 8.22], [2.92, 2.68, 8.21], [2.06, 1.19, 8.22], [2.06, 2.19, 9.7], [2.92, 0.69, 9.7], [3.79, 2.19, 9.7], [0.0, 10.12, 10.25], [0.88, 2.87, 10.67], [5.84, 4.39, 10.68], [4.97, 2.87, 10.67], [4.97, 3.88, 12.12], [0.0, 2.37, 12.12], [0.87, 3.88, 12.12], [2.92, 1.69, 12.63], [3.8, 4.56, 13.1], [5.84, 1.01, 13.1], [2.04, 4.56, 13.1], [4.97, 0.5, 14.53], [2.92, 4.05, 14.52], [0.87, 0.5, 14.53], [0.01, 3.37, 15.19], [3.8, 1.17, 15.53], [2.92, 2.69, 15.51], [2.04, 1.17, 15.54], [2.02, 2.23, 16.93], [2.92, 0.65, 16.97], [3.83, 2.22, 16.93], [0.03, 10.05, 17.26], [0.89, 2.91, 17.99], [0.01, 4.41, 17.98], [4.98, 2.94, 17.91], [2.12, 5.53, 7.48], [0.0, 9.2, 7.48], [3.73, 5.53, 7.48], [2.92, 8.44, 7.89], [0.86, 6.26, 8.22], [0.0, 7.74, 8.21], [4.99, 6.26, 8.22], [4.98, 7.26, 9.7], [5.85, 5.75, 9.7], [0.87, 7.25, 9.7], [2.93, 5.06, 10.25], [3.8, 7.94, 10.67], [2.92, 9.46, 10.68], [2.04, 7.94, 10.67], [2.05, 8.95, 12.12], [2.92, 7.43, 12.12], [3.8, 8.95, 12.12], [0.0, 6.75, 12.63], [0.88, 9.62, 13.1], [2.92, 6.08, 13.1], [4.97, 9.63, 13.1], [2.05, 5.57, 14.53], [5.84, 9.11, 14.52], [3.8, 5.57, 14.52], [2.92, 8.44, 15.22], [0.88, 6.25, 15.53], [5.84, 7.77, 15.52], [4.96, 6.25, 15.52], [4.92, 7.29, 16.93], [5.85, 5.72, 16.93], [0.9, 7.29, 16.95], [2.91, 5.03, 17.3], [3.78, 7.95, 17.98], [2.92, 9.46, 18.06], [2.03, 7.94, 18.06], [5.35, 0.51, 30.92], [1.38, 9.53, 30.02], [4.36, 8.87, 29.86], [3.46, 1.26, 29.69], [0.49, 1.93, 29.41], [2.47, 3.02, 28.61], [0.08, 9.84, 27.71], [3.0, 9.95, 27.31], [4.36, 2.4, 27.17], [1.38, 2.15, 26.76], [5.06, 0.67, 25.88], [1.23, 9.47, 25.21], [4.16, 9.05, 24.79], [3.06, 1.46, 24.64], [0.2, 1.88, 24.22], [2.13, 3.28, 23.43], [0.31, 9.55, 22.65], [2.97, 10.11, 22.25], [4.1, 2.61, 22.14], [1.35, 2.05, 21.63], [4.95, 0.71, 21.37], [1.52, 9.29, 19.79], [4.36, 9.22, 19.76], [2.79, 1.7, 19.04], [5.7, 1.65, 19.46], [5.35, 5.58, 30.92], [1.38, 4.47, 30.02], [4.36, 3.8, 29.86], [3.46, 6.32, 29.69], [0.49, 7.0, 29.41], [2.47, 8.08, 28.61], [0.08, 4.77, 27.71], [3.0, 4.89, 27.31], [4.36, 7.47, 27.17], [1.38, 7.21, 26.76], [5.06, 5.73, 25.88], [1.23, 4.41, 25.21], [4.16, 3.99, 24.79], [3.06, 6.52, 24.64], [0.2, 6.93, 24.24], [2.13, 8.25, 23.45], [0.23, 4.53, 22.57], [2.99, 5.06, 22.12], [4.11, 7.66, 22.21], [1.15, 7.11, 21.62], [5.03, 5.92, 21.1], [1.46, 4.2, 19.76], [4.4, 4.08, 19.74], [3.04, 6.73, 19.67], [0.13, 6.73, 19.06]], "relaxed_positions_A": [[5.04, 0.46, 7.48], [2.93, 4.14, 7.48], [0.81, 0.46, 7.48], [5.84, 3.38, 7.89], [3.78, 1.19, 8.22], [2.92, 2.68, 8.21], [2.06, 1.19, 8.22], [2.06, 2.19, 9.7], [2.92, 0.69, 9.7], [3.79, 2.19, 9.7], [0.0, 10.12, 10.25], [0.88, 2.87, 10.67], [5.84, 4.39, 10.68], [4.97, 2.87, 10.67], [4.97, 3.88, 12.12], [0.0, 2.37, 12.12], [0.87, 3.88, 12.12], [2.92, 1.69, 12.63], [3.8, 4.56, 13.09], [5.84, 1.02, 13.08], [2.04, 4.56, 13.09], [4.96, 0.5, 14.51], [2.92, 4.04, 14.51], [0.88, 0.5, 14.51], [0.0, 3.38, 15.19], [3.8, 1.17, 15.51], [2.92, 2.69, 15.48], [2.04, 1.17, 15.5], [2.0, 2.23, 16.92], [2.91, 0.64, 16.95], [3.82, 2.22, 16.92], [0.01, 10.06, 17.23], [0.88, 2.9, 17.98], [0.0, 4.39, 17.95], [4.97, 2.93, 17.9], [2.12, 5.53, 7.48], [0.0, 9.2, 7.48], [3.73, 5.53, 7.48], [2.92, 8.44, 7.89], [0.86, 6.26, 8.22], [0.0, 7.74, 8.21], [4.99, 6.26, 8.22], [4.98, 7.26, 9.7], [5.85, 5.75, 9.7], [0.87, 7.25, 9.7], [2.93, 5.06, 10.25], [3.8, 7.94, 10.67], [2.92, 9.46, 10.68], [2.04, 7.94, 10.67], [2.05, 8.95, 12.12], [2.92, 7.43, 12.12], [3.8, 8.95, 12.12], [0.0, 6.75, 12.63], [0.88, 9.62, 13.08], [2.92, 6.08, 13.08], [4.97, 9.62, 13.08], [2.04, 5.57, 14.51], [5.85, 9.11, 14.5], [3.8, 5.57, 14.52], [2.91, 8.44, 15.19], [0.88, 6.25, 15.5], [5.85, 7.76, 15.49], [4.96, 6.25, 15.5], [4.92, 7.3, 16.92], [5.85, 5.7, 16.92], [0.91, 7.29, 16.94], [2.91, 5.05, 17.28], [3.78, 7.97, 17.96], [2.89, 9.46, 18.03], [2.03, 7.94, 18.02], [5.4, 0.49, 30.92], [1.44, 9.51, 30.02], [4.41, 8.85, 29.85], [3.51, 1.24, 29.69], [0.55, 1.91, 29.41], [2.52, 3.0, 28.61], [0.13, 9.82, 27.71], [3.05, 9.93, 27.31], [4.41, 2.38, 27.17], [1.43, 2.13, 26.76], [5.12, 0.65, 25.88], [1.29, 9.45, 25.21], [4.21, 9.03, 24.79], [3.11, 1.44, 24.63], [0.23, 1.87, 24.21], [2.22, 3.26, 23.45], [0.35, 9.56, 22.68], [3.01, 10.13, 22.24], [4.17, 2.57, 22.14], [1.38, 2.09, 21.64], [5.01, 0.67, 21.35], [1.47, 9.26, 19.78], [4.32, 9.27, 19.71], [2.77, 1.72, 19.01], [5.71, 1.66, 19.47], [5.4, 5.56, 30.92], [1.44, 4.45, 30.02], [4.41, 3.78, 29.85], [3.51, 6.3, 29.69], [0.55, 6.98, 29.41], [2.52, 8.06, 28.61], [0.13, 4.75, 27.71], [3.05, 4.87, 27.31], [4.41, 7.45, 27.17], [1.43, 7.19, 26.76], [5.12, 5.71, 25.88], [1.29, 4.38, 25.21], [4.21, 3.96, 24.79], [3.11, 6.5, 24.63], [0.22, 6.93, 24.23], [2.2, 8.23, 23.44], [0.23, 4.53, 22.63], [3.03, 5.04, 22.1], [4.16, 7.64, 22.18], [1.16, 7.09, 21.62], [5.08, 5.89, 21.08], [1.41, 4.24, 19.74], [4.36, 4.11, 19.72], [3.01, 6.75, 19.65], [-0.0, 6.71, 18.99]], "largest_force_eV_per_A": 0.038}, "run_times": ["structure search with the learned potential PET-MAD and D3 (120 atoms): 252 s on 16 vCPUs (AMD EPYC).", "r²SCAN+rVV10 relaxation of a slab in our DFT code, 5 runs (50 to 120 atoms): 158 to 456 s each on 16 vCPUs (AMD EPYC, Intel Xeon).", "r²SCAN+rVV10 single point of a slab in our DFT code, 5 runs (50 to 120 atoms): 32 to 523 s each on 16 vCPUs (AMD EPYC, Intel Xeon)."]}